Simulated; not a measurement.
{"formula": "GaAl2P3", "space_group": "Cc", "property": "point defect", "of": {"defect": "Mg on Al's site", "site": ["Al", "4a", 0.4996, 0.0834, 0.5]}, "method": {"name": "r²SCAN supercell at one k-point, searched from several starting structures in PBEsol, corrected for its size, and set against HSE06's band edges", "program": "VASP 6.6.1, with our DFT code for the band edges and the permittivity, and pydefect 0.10.1 for the correction", "known_error": "Twenty-four acceptors' levels were 0.26 eV from measured ones on average, and mostly too deep; formation energies were 0.5 eV off for Schottky and Frenkel pairs, nearly all in halides, and a like calculation of neutral oxygen vacancies was 0.8 eV off."}, "notes": ["Only the nearest neighbours are listed, so longer bonds may be left out.", "The remaining notes are on the crystal's structure and ground state.", "The gap in r²SCAN is typically 20 to 30% too narrow, by our tests."], "caution": "Some of these results are doubtful; see the notes after them.", "structure": {"cell": {"a": 6.702, "b": 11.606, "c": 6.701, "beta": 109.48}, "sites": [["Ga", "4a", 0, 0.083, 0], ["Al", "4a", 0.0002, 0.2499, 0.5001], ["Al", "4a", 0.4996, 0.0834, 0.5], ["P", "4a", 0.3749, 0.4168, 0.1252], ["P", "4a", 0.3752, 0.2503, 0.6251], ["P", "4a", 0.3749, 0.0834, 0.125]], "relaxed_in": "r²SCAN", "starting_structure": "a calculated one from the Alexandria database"}, "values": {"host_band_gap_eV": 2.29, "stable_charges": [0, -1], "transition_levels": [{"charges": "0/-1", "above_valence_band_eV": 0.08, "below_conduction_band_eV": 2.21, "kind": "shallow acceptor"}], "formation_energy_with_fermi_level_at_valence_band_top_eV": {"0": 1.77, "-1": 1.85}, "formation_energy_with_fermi_level_in_mid_gap_eV": 0.7, "growth_for_these_energies": {"favours_the_defect": "most", "chemical_potentials_from_elements_at_0_K_eV": {"Mg": -1.25, "Al": -1.3}, "in_equilibrium_with": ["solid AlP from the Materials Project", "solid Mg₃P₂ from the Materials Project", "solid MgP₄ from the Materials Project"]}}, "ground_state": {"method": "r²SCAN", "program": "our DFT code", "energy_above_hull_meV_per_atom": 3, "magnetic_order": "none"}, "notes_on_the_results": {"notes": ["Charges from +1 to −1 were calculated, in a supercell of 48 atoms whose images lie 10.2 Å apart. There, at one mean-value k-point, away from Γ, VASP relaxed ten defect structures with PBEsol, and then, with r²SCAN, the best at each charge that the defect held. A relaxation stops, often at its first step in the second functional, once it is predicted to gain under 4 meV more in the first or 8 meV in the second, and that gain is counted. One that runs out of steps may have up to 50 meV left. The size correction (after Kumagai and Oba) uses a static permittivity of 10.1. Of two sites it is on the one that is lowest at a charge of −1, by 0.00 eV in PBEsol. Its other charges were started only there, and on another site its levels may differ.", "Aligned by the mean electrostatic potential, HSE06's valence-band top lies 0.30 eV below r²SCAN's, and its conduction-band bottom 0.07 eV above r²SCAN's, whose gap is 1.93 eV with the supercell's settings. Unless it is said below, a deep level stays put while those edges move, so its depth changes by that edge's shift.", "The level (0/−1) is shallow: no deeper state of its hole was found by a search that began in PBEsol, and a hydrogen-like model with a calculated band mass of 0.6 free-electron masses binds it by roughly 0.08 eV.", "At a charge of −1, it has 4 P at 2.47 Å, where Al had 4 P at 2.37 Å.", "These energies put the crystal 3 meV per atom above its competing phases of other formulas, which is within the functional's error, so it is taken as level with them, which narrows the chemical potentials' range or fixes them.", "With the Fermi level at the valence-band top, the formation energy is 2.66 eV at a charge of +1. By these runs that charge is never stable, and in a larger cell the defect may not keep it.", "With the Fermi level less than 0.44 eV below the conduction-band bottom its energy is below zero, so it would form until it had pushed the Fermi level back."]}, "run_times": {"this_property": ["Our DFT code, r²SCAN single point (12 atoms, 36 k-points): 8 s on 4 vCPUs (AMD EPYC).", "Our DFT code, HSE06 single point with band energies (12 atoms, 36 k-points, bands at 2 k-points): 63 s on 16 vCPUs (AMD EPYC).", "Our DFT code, r²SCAN single point with band energies (12 atoms, 84 k-points, bands at 4 k-points): 11 s on 4 vCPUs (AMD EPYC).", "Our DFT code, r²SCAN DFPT Γ-point phonons, permittivity and Born charges with their ground state (12 atoms, 4×4×4 k-mesh, 6×6×6 k-mesh for the density and further k-points of its own for the field's response): 83 s on 16 vCPUs (AMD EPYC).", "pydefect, finite-size charge corrections, 9 runs: 2 to 3 s each on 4 vCPUs, summing to 19 s.", "Its runs, timed or not, include those on the perfect crystal, and any on an element, but not those behind its hull of competing phases."]}}